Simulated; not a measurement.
{"material": "amorphous AlPO₄", "nominal_atomic_percent": {"Al": 16.67, "O": 66.67, "P": 16.67}, "how_its_cells_were_made": "The learned potential PET-MAD-S 1.6 cooled 6 melts of about 102 atoms (starting temperature 3200 to 4300 K) at 70 to 94 K/ps, with its pressure corrected to DFT's, to 45% of their starting temperature, and then to 300 K in a few ps. VASP, in r²SCAN+rVV10 without spin, then relaxed each glass's atoms and volume at 0 K. Springs kept the hot anions from pairing. So fast a quench leaves more disorder than a real glass has, and the composition may really crystallise or unmix.", "cell": "Number 2 of 6. One cell's values scatter about the glass's.", "atoms_in_the_cell": {"Al": 17, "O": 68, "P": 17}, "structure": {"method": "A learned potential's quench, last relaxed in r²SCAN+rVV10 by our DFT code.", "cubic_cell_side_angstrom": 11.011, "positions_angstrom": {"Al": [[8.16, 9.78, 8.87], [6.49, 8.82, 0.46], [1.9, 1.34, 0.22], [2.7, 3.76, 4.22], [4.14, 10.21, 7.84], [0.99, 3.95, 1.83], [1.18, 9.45, 7.16], [4.22, 4.87, 6.32], [9.1, 5.44, 9.78], [0.19, 2.85, 7.89], [8.82, 8.13, 5.02], [7.3, 2.62, 5.16], [8.94, 4.44, 2.93], [10.57, 1.62, 2.28], [2.95, 6.3, 3.49], [4.73, 10.07, 4.09], [5.84, 2.73, 0.11]], "O": [[3.01, 9.78, 4.26], [0.01, 1.18, 3.98], [7.48, 2.56, 10.58], [9.88, 7.29, 6.12], [8.97, 6.61, 0.07], [1.97, 2.29, 7.73], [0.37, 10.7, 8.07], [1.12, 2.14, 1.55], [3.57, 3.07, 5.97], [10.28, 8.23, 1.45], [9.88, 6.33, 8.51], [7.96, 9.49, 5.59], [3.33, 0.47, 0.7], [8.36, 3.66, 4.32], [2.42, 2.83, 10.33], [2.84, 9.46, 7.13], [9.45, 10.7, 9.68], [0.78, 9.49, 5.41], [3.04, 5.22, 9.79], [5.13, 6.45, 9.21], [9.69, 3.79, 7.64], [1.11, 3.29, 4.79], [5.26, 8.77, 3.06], [9.64, 8.89, 3.7], [4.8, 6.3, 3.11], [0.81, 0.17, 10.49], [5.03, 0.55, 3.27], [5.59, 10.21, 5.68], [4.57, 4.28, 8.03], [4.1, 6.62, 6.95], [9.57, 3.96, 10.61], [7.98, 3.97, 1.51], [7.33, 3.06, 6.92], [1.13, 4.76, 0.27], [7.72, 4.76, 8.81], [0.93, 4.27, 8.83], [2.13, 4.81, 2.82], [7.8, 8.22, 1.61], [5.24, 4.29, 10.5], [2.04, 1.14, 5.55], [9.13, 8.65, 7.97], [5.33, 7.56, 0.9], [5.53, 10.33, 0.6], [10.61, 1.81, 9.14], [5.17, 8.71, 8.06], [1.94, 7.48, 4.45], [3.53, 2.54, 3.28], [5.11, 1.43, 10.27], [5.88, 5.1, 5.64], [5.78, 2.69, 4.28], [9.12, 6.25, 2.56], [10.24, 10.74, 2.02], [0.55, 7.97, 7.83], [9.34, 1.87, 1.03], [8.23, 5.32, 6.46], [1.0, 9.27, 2.94], [7.47, 0.88, 5.4], [4.02, 0.9, 7.17], [6.58, 6.96, 7.18], [7.22, 8.92, 9.97], [10.46, 3.64, 2.57], [7.47, 6.95, 4.82], [7.17, 10.67, 7.62], [3.24, 5.25, 4.95], [3.12, 7.62, 2.15], [5.52, 2.5, 1.8], [10.77, 1.92, 6.36], [4.0, 10.39, 9.58]], "P": [[4.52, 0.12, 10.8], [4.98, 2.06, 3.16], [1.74, 8.97, 4.35], [7.06, 10.59, 6.08], [8.63, 3.08, 0.43], [1.81, 4.2, 10.05], [8.24, 4.12, 7.52], [2.95, 1.85, 6.69], [4.53, 4.97, 9.37], [10.11, 7.55, 7.63], [10.49, 9.37, 2.55], [8.96, 7.27, 1.43], [0.64, 1.89, 5.15], [10.8, 0.31, 9.34], [5.14, 7.26, 7.82], [4.65, 7.57, 2.27], [6.99, 6.06, 5.92]]}}, "density": {"method": "The volume that VASP's r²SCAN+rVV10 gave after the learned potential's quench.", "known_error": "It was 4% from the measured density (root mean square) in 45 oxide glasses and dense films.", "g_per_cm3": 2.58}, "thermal_conductivity": {"method": "Calculated by the harmonic theory of Allen and Feldman, in r²SCAN+rVV10 without spin, by our plane-wave PAW DFT code. That relaxed the cell's atoms again at its volume, to 0.003 eV/Å, and found its force constants by perturbation theory, at 500 eV and Γ. They were interpolated to 4×4×4 wavevectors, with the long-ranged forces of the Born charges. A mode's diffusivity sums its couplings to the others by the heat flux, and we gave that sum's delta function a Gaussian's standard deviation of 1.5 meV, which is four spacings of the lower half of the modes. The modes have Bose–Einstein statistics, and the structure is frozen at every temperature. Anharmonicity, the long free paths of sound waves, any electrons' heat and a film's interfaces are left out.", "known_error": "It usually reads low, and it failed its check on films. For about 55 bulk oxide glasses at room temperature, it gave a median 0.8 of the measured value, and 0.65 to 1.1 for eight in ten. About a quarter of those were measured as diffusivities, which we multiplied by our own heat capacities. For 19 oxide and nitride films the median was 0.8 too, but that range was 0.5 to 1.6, and it predicted the changes between one laboratory's films no better than assuming none. In–Zn and In–Ga–Zn oxides read 0.45 to 0.75, and no oxide of Hf or Zr could be checked. Other temperatures are nearly unchecked, and the cold values can be much lower still, as Si₃N₄'s was at 100 K.", "at_300_k_w_per_m_k": 0.84, "along_x_y_and_z_at_300_k_w_per_m_k": [0.834, 0.885, 0.802], "by_temperature_w_per_m_k": {"100 K": 0.423, "150 K": 0.582, "200 K": 0.695, "250 K": 0.778, "300 K": 0.84, "400 K": 0.926, "500 K": 0.979, "600 K": 1.01}}, "dielectric_response": {"method": "Perturbation theory in r²SCAN+rVV10 by our DFT code, on a shifted 2×2×2 mesh, with the ions' part from the harmonic modes at Γ. One soft mode can dominate that part in a cell.", "known_error": "These weren't themselves checked against measurements. In 356 oxide cells both constants were a median 2% above those of a method in VASP, whose static constant erred by about 25% against measured oxides. That one was 1.6 to 1.8 times too high for five of nine films with much La or Zr, and only 0.4 to 0.6 of the four highest measured constants, those of Nb₂O₅, SrTa₂O₆, LaLuO₃ and a bismuth borate.", "electronic_dielectric_constant": 2.33, "static_dielectric_constant": 4.86, "mean_born_charges_e": {"Al": 2.84, "O": -1.58, "P": 3.47}}, "run_times": ["r²SCAN+rVV10 relaxation, perturbation theory with a field and Allen–Feldman sums in our DFT code (102 atoms): 436 s on 16 vCPUs (AMD EPYC)."]}